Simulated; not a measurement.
{"formula": "KZn2(HPO4)(PO4)", "space_group": "P-1", "property": "large polarons", "method": {"name": "r²SCAN, by Fröhlich's model and Feynman's solution of it, from the band masses, the Born charges and the vibrations at Γ", "program": "dft", "known_error": "In our tests on six simple semiconductors and halides, the electrons' coupling lay within 20% of the value that follows from measurements in five (listed by Devreese, arXiv:cond-mat/0004497) and was half of it in CuCl (whose measured phonon we took from memory), and holes, edges of d or f bands and compounds of Pb, Bi or Po weren't tested."}, "notes": ["Masses are in electron masses, at the polar phonons' energy from each band edge, and α is the Fröhlich coupling. The model leaves out short-range forces, which can trap a carrier whatever its α.", "Here k is in the reciprocal vectors of the cell that is given.", "The remaining notes are on the crystal's structure and ground state.", "The gap in r²SCAN is typically 20 to 30% too narrow, by our tests."], "structure": {"cell": {"a": 5.2, "b": 8.848, "c": 9.453, "alpha": 97.1, "beta": 101.8, "gamma": 107.02}, "sites": [["K", "2i", 0.0939, 0.3026, 0.3201], ["Zn", "2i", 0.1858, 0.8868, 0.109], ["Zn", "2i", 0.2752, 0.3843, 0.7643], ["H", "2i", 0.4645, 0.9237, 0.606], ["P", "2i", 0.3514, 0.7503, 0.3961], ["P", "2i", 0.4126, 0.2452, 0.0532], ["O", "2i", 0.0871, 0.6073, 0.3299], ["O", "2i", 0.2134, 0.2332, 0.8991], ["O", "2i", 0.2451, 0.1129, 0.1211], ["O", "2i", 0.3142, 0.7758, 0.9657], ["O", "2i", 0.3471, 0.8095, 0.5606], ["O", "2i", 0.3599, 0.8921, 0.3161], ["O", "2i", 0.3913, 0.3006, 0.5967], ["O", "2i", 0.464, 0.4067, 0.1514]], "relaxed_in": "r²SCAN", "starting_structure": "a measured one from the Crystallography Open Database"}, "values": {"electron_frohlich_coupling": 3.11, "electron_polaron_binding_meV": 167, "electron_polaron_mass_m_e": 1.0, "hole_frohlich_coupling": 12.6, "hole_polaron_binding_meV": null, "hole_polaron_mass_m_e": null, "mean_longitudinal_polar_phonon_meV": 51}, "ground_state": {"method": "r²SCAN", "program": "dft", "energy_above_hull_meV_per_atom": 0, "magnetic_order": "none"}, "notes_on_the_results": {"notes": ["ε∞ is 2.37 and ε₀ is 5.50, and 1/ε∞ − 1/ε₀, as a mean over directions, is 0.240. The longitudinal polar modes that screen most lie between 19 and 145 meV. One mean stands for them only roughly.", "Electrons, at Γ: the conductivity mass is 0.54, and α uses ⟨√m⟩² = 0.53. Summed over the polar modes, α is 3.11, and with a mean phonon of 51 meV the length √(ħ/2mω) is 11.8 Å. The polaron is bound by 167 meV, and its mass is 1.0.", "Holes, at a point near k = (0.35, −0.34, 0.33): the conductivity mass is 7.3, and α uses ⟨√m⟩² = 8.9. Summed over the polar modes, α is 12.63, and with a mean phonon of 52 meV the length √(ħ/2mω) is 2.9 Å. The polaron is bound by 1020 meV, and its mass is 4700. With the band's anisotropy, the coupling adds to the polaron's mass, to first order, as α = 18.28 would in a round band. By direction and band, the masses run from about 2.7 to 59 or more, so one mass stands for them only roughly. The polaron's binding and mass count as no value, since so strongly coupled a carrier may well trap itself and hop, which a large polaron's model doesn't describe.", "Each band within 0.12 eV of an edge is calculated out to 0.4 Å⁻¹ from it, and interpolated smoothly between the calculated directions. The conductivity mass is from the carriers' mean squared speed in those bands, by Boltzmann's weights. Their kT is set to two fifths of the phonons' energy, so that a parabolic band's current would be carried at that energy.", "For the coupling and the range of masses, a band is taken as a parabola in each direction, which understates α and the polaron's mass where it flattens further out. Where it doesn't reach the phonons' energy, the parabola is fitted where it comes nearest to that, and is rough. In the coupling, a split-off band counts by its Boltzmann factor at 300 K, or is left out if it's over 0.04 eV away and flat in some direction. A polaron's mass is the conductivity mass times the factor that Feynman's whole solution gives for the ellipsoid that best fits its band."]}, "run_times": {"this_property": ["r²SCAN DFPT Γ-point phonons, permittivity and Born charges with their ground state (28 atoms, 24 k-points, further k-points of its own for the field's response): 63 s on 16 vCPUs (AMD EPYC).", "r²SCAN single point with band energies, 2 runs (28 atoms, 24 k-points): 28 s (bands at 189 k-points) and 69 s (bands at 393 k-points) on 16 vCPUs (Intel Xeon).", "r²SCAN single point with band energies (28 atoms, 24 k-points, bands at 1 k-point): 32 s on 4 vCPUs (Intel Xeon).", "Together these used 45 vCPU-minutes."]}}